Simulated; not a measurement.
{"formula": "LiGeN", "space_group": "P6_3mc", "property": "electric field gradients and quadrupole couplings", "method": {"name": "r²SCAN+rVV10", "program": "dft", "known_error": "In our tests on 74 crystals, 83 quadrupole couplings of various elements lay typically 10% from the measured ones, and within 25% four times in five, though small ones can be far off."}, "notes": ["The gradients are for atoms at rest. Vzz is the tensor's principal value of largest size. A coupling is the size of eQVzz/h, for the isotope's tabulated quadrupole moment Q (Stone, IAEA, INDC(NDS)-0833, 2021).", "The remaining notes are on the crystal's structure and ground state.", "The gap in r²SCAN+rVV10 is typically 20 to 30% too narrow, by our tests."], "structure": {"cell": {"a": 2.98, "c": 9.299}, "sites": [["Li", "2b", "1/3", "2/3", 0], ["Ge", "2a", 0, 0, 0.2456], ["N", "2b", "1/3", "2/3", 0.6412]], "relaxed_in": "r²SCAN+rVV10", "starting_structure": "a calculated one from the Materials Project"}, "values": {"sites": {"Li": {"Vzz_1e21_V_per_m2": 0.063, "asymmetry": 0.0, "isotope": "7Li", "quadrupole_coupling_size_MHz": 0.061, "highest_NQR_line_MHz": 0.03}, "Ge": {"Vzz_1e21_V_per_m2": -16.4, "asymmetry": 0.0, "isotope": "73Ge", "quadrupole_coupling_size_MHz": 77.6, "highest_NQR_line_MHz": 12.9}, "N": {"Vzz_1e21_V_per_m2": -2.24, "asymmetry": 0.0, "Vzz_axis": "along c", "isotope": "14N", "quadrupole_coupling_size_MHz": 1.11, "highest_NQR_line_MHz": 0.832}}}, "ground_state": {"method": "r²SCAN+rVV10", "program": "dft", "energy_above_hull_meV_per_atom": 99, "magnetic_order": "none"}, "notes_on_the_results": {"notes": ["By Löwdin's projections, N's p orbital along the axis of Vzz holds 1.57 electrons, and the two across it 1.41 each on average. These counts move charge from anions to cations, so they compare only between sites with like neighbours, and to about 0.03 electron. In our tests an imbalance of under 0.2 electron followed the gradient poorly."]}, "run_times": {"this_property": ["r²SCAN+rVV10 single point with electric field gradients (6 atoms, 588 k-points): 20 s on 4 vCPUs (Intel Xeon).", "r²SCAN+rVV10 single point (6 atoms, 588 k-points): 8 s on 4 vCPUs (Intel Xeon).", "Together these used 1.9 vCPU-minutes."]}}